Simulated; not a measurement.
{"material": "amorphous Ga₇₉Si₂₁ oxide", "nominal_atomic_percent": {"Ga": 30.33, "O": 61.61, "Si": 8.06}, "how_its_cells_were_made": "The learned potential PET-MAD-S 1.6 cooled 6 melts of about 99 atoms (starting temperature 3600 to 4000 K) at 79 to 89 K/ps, with its pressure corrected to DFT's, to 45% of their starting temperature, and then to 300 K in a few ps. VASP, in r²SCAN+rVV10 without spin, then relaxed each glass's atoms and volume at 0 K. Springs kept the hot anions from pairing. So fast a quench leaves more disorder than a real glass has, and the composition may really crystallise or unmix.", "cell": "Number 6 of 6. One cell's values scatter about the glass's.", "atoms_in_the_cell": {"Ga": 30, "O": 61, "Si": 8}, "structure": {"method": "A learned potential's quench, last relaxed in r²SCAN+rVV10 by our DFT code.", "cubic_cell_side_angstrom": 10.732, "positions_angstrom": {"Ga": [[3.05, 2.83, 2.01], [5.88, 4.05, 7.6], [2.45, 0.35, 4.15], [8.49, 8.59, 6.94], [4.35, 9.09, 9.37], [6.24, 4.69, 0.93], [1.05, 8.52, 7.2], [10.02, 1.11, 3.23], [9.41, 3.24, 8.12], [4.38, 2.64, 10.27], [0.77, 4.97, 9.7], [10.16, 8.81, 2.03], [7.8, 5.94, 8.86], [2.58, 7.87, 2.22], [1.3, 9.71, 10.58], [3.5, 3.36, 5.88], [3.19, 6.31, 7.64], [10.64, 3.82, 2.2], [2.47, 5.1, 3.84], [1.36, 1.94, 9.65], [10.14, 10.67, 5.78], [7.08, 1.16, 5.16], [5.75, 3.91, 4.21], [6.44, 1.92, 1.92], [4.45, 9.62, 6.24], [3.99, 10.65, 1.26], [9.35, 0.99, 0.39], [5.26, 9.6, 3.52], [9.93, 7.75, 9.54], [9.22, 5.84, 0.75]], "O": [[3.06, 9.99, 10.43], [7.34, 3.28, 1.1], [7.56, 5.78, 10.71], [3.89, 4.71, 7.12], [7.46, 1.83, 6.85], [10.51, 3.02, 3.95], [0.37, 1.0, 6.91], [8.83, 0.63, 4.61], [0.58, 8.82, 9.09], [5.77, 9.24, 10.57], [0.63, 0.16, 4.21], [4.8, 3.03, 1.44], [9.36, 5.3, 2.54], [2.59, 6.84, 3.69], [10.01, 5.95, 9.2], [2.19, 9.91, 6.82], [10.23, 8.76, 6.2], [9.54, 10.49, 1.93], [3.61, 9.72, 4.59], [6.16, 6.02, 7.81], [10.52, 5.52, 4.82], [2.55, 5.23, 9.47], [0.32, 3.32, 9.03], [10.03, 3.51, 6.48], [8.74, 10.39, 7.2], [5.48, 3.21, 5.97], [7.89, 4.28, 8.09], [6.18, 8.01, 3.36], [6.26, 5.25, 2.89], [10.71, 4.77, 0.6], [2.4, 6.87, 0.71], [5.54, 0.32, 2.35], [6.73, 2.39, 3.77], [7.53, 0.63, 0.58], [3.97, 9.04, 2.15], [10.2, 7.73, 3.44], [1.78, 4.07, 2.45], [5.94, 10.43, 5.17], [1.54, 6.82, 7.24], [6.9, 0.06, 8.86], [2.53, 1.51, 8.34], [2.82, 1.51, 5.74], [5.78, 5.97, 5.18], [4.36, 7.62, 6.59], [9.57, 7.7, 0.62], [1.77, 4.14, 5.37], [1.2, 9.07, 1.58], [3.89, 3.82, 4.0], [3.87, 7.29, 9.23], [5.53, 3.46, 9.25], [2.62, 2.58, 0.11], [5.02, 0.92, 10.6], [4.62, 10.08, 7.93], [6.91, 8.1, 6.27], [4.72, 5.56, 0.4], [8.1, 6.51, 4.41], [2.85, 1.03, 2.46], [0.34, 0.57, 10.38], [8.36, 7.75, 8.57], [9.99, 2.18, 1.67], [8.93, 1.67, 9.04]], "Si": [[0.12, 3.97, 5.24], [6.58, 6.57, 3.84], [5.83, 6.95, 6.51], [6.37, 10.72, 10.36], [7.97, 0.85, 8.0], [3.46, 6.21, 10.45], [9.57, 6.32, 3.82], [1.96, 0.8, 7.02]]}}, "density": {"method": "The volume that VASP's r²SCAN+rVV10 gave after the learned potential's quench.", "known_error": "It was 4% from the measured density (root mean square) in 45 oxide glasses and dense films.", "g_per_cm3": 4.42}, "thermal_conductivity": {"method": "Calculated by the harmonic theory of Allen and Feldman, in r²SCAN+rVV10 without spin, by our plane-wave PAW DFT code. That relaxed the cell's atoms again at its volume, to 0.003 eV/Å, and found its force constants by perturbation theory, at 500 eV and Γ. They were interpolated to 4×4×4 wavevectors, with the long-ranged forces of the Born charges. A mode's diffusivity sums its couplings to the others by the heat flux, and we gave that sum's delta function a Gaussian's standard deviation of 1.2 meV, which is four spacings of the lower half of the modes. The modes have Bose–Einstein statistics, and the structure is frozen at every temperature. Anharmonicity, the long free paths of sound waves, any electrons' heat and a film's interfaces are left out.", "known_error": "It usually reads low, and it failed its check on films. For about 55 bulk oxide glasses at room temperature, it gave a median 0.8 of the measured value, and 0.65 to 1.1 for eight in ten. About a quarter of those were measured as diffusivities, which we multiplied by our own heat capacities. For 19 oxide and nitride films the median was 0.8 too, but that range was 0.5 to 1.6, and it predicted the changes between one laboratory's films no better than assuming none. In–Zn and In–Ga–Zn oxides read 0.45 to 0.75, and no oxide of Hf or Zr could be checked. Other temperatures are nearly unchecked, and the cold values can be much lower still, as Si₃N₄'s was at 100 K.", "at_300_k_w_per_m_k": 0.779, "along_x_y_and_z_at_300_k_w_per_m_k": [0.836, 0.749, 0.752], "by_temperature_w_per_m_k": {"100 K": 0.458, "150 K": 0.595, "200 K": 0.68, "250 K": 0.738, "300 K": 0.779, "400 K": 0.83, "500 K": 0.859, "600 K": 0.876}}, "dielectric_response": {"method": "Perturbation theory in r²SCAN+rVV10 by our DFT code, on a shifted 2×2×2 mesh, with the ions' part from the harmonic modes at Γ. One soft mode can dominate that part in a cell.", "known_error": "These weren't themselves checked against measurements. In 356 oxide cells both constants were a median 2% above those of a method in VASP, whose static constant erred by about 25% against measured oxides. That one was 1.6 to 1.8 times too high for five of nine films with much La or Zr, and only 0.4 to 0.6 of the four highest measured constants, those of Nb₂O₅, SrTa₂O₆, LaLuO₃ and a bismuth borate.", "electronic_dielectric_constant": 3.16, "static_dielectric_constant": 10.1, "mean_born_charges_e": {"Ga": 2.9, "O": -1.85, "Si": 3.23}}, "run_times": ["r²SCAN+rVV10 relaxation, perturbation theory with a field and Allen–Feldman sums in our DFT code (99 atoms): 614 s on 16 vCPUs (AMD EPYC)."]}